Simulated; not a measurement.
{"formula": "Ta3Ru5B2", "space_group": "P4/mbm", "property": "surface energy and work function", "of": {"face": "(1 1 0)", "terminations": ["half a plane of Ru, with B at 0.21 Å beneath it as cut", "half a plane of Ru, with Ta2Ru2B2 at 1.40 Å beneath it as cut"]}, "method": {"name": "r²SCAN on a slab", "program": "dft", "known_error": "In our r²SCAN tests, work functions were 0.2 eV too low on average and up to 0.7 (37 faces of 16 crystals), and five elements' mean surface energies within 21% of measurement; compounds' are untested."}, "notes": ["The surface stress is rough: in our test on one face of a metal, it went from 0.8 to 1.9 N/m with the mesh and the thickness.", "The cut leaves half of one plane on each side, and a face that ends in a whole plane can have very different values.", "The cut breaks 30.2 Ta–Ru (2.62 to 2.94 Å), 20.1 Ru–Ru (2.73 to 3.05 Å), 10.1 Ru–B (2.18 to 2.20 Å), 10.1 Ta–B (2.84 Å) and 5.0 Ta–Ta (3.46 Å) bonds per nm², for the two new faces together.", "The slab's two sides differ, so its energy and stress are their means, and any pair of numbers is in the order of the terminations.", "The slab is bare and stoichiometric. A learned potential (PET-OMat) chose its cut and starting positions, from which r²SCAN relaxed it, with its middle held. A reconstruction may have been missed, and no other thickness was tried.", "The values leave out spin–orbit coupling."], "values": {"mean_surface_energy_J_per_m2": 3.1, "work_function_eV": [4.15, 4.15], "mean_tensile_surface_stress_averaged_over_directions_N_per_m": 2.3, "outer_atoms_move_out_from_slab_middle_A": [{"Ru": -0.15}, {"Ru": -0.25}]}, "structure": {"cell": {"a": 9.395, "c": 2.994}, "sites": [["Ta", "2a", 0, 0, 0], ["Ta", "4g", 0.1763, 0.6763, 0], ["Ru", "2c", 0, 0.5, 0.5], ["Ru", "8j", 0.0712, 0.2182, 0.5], ["B", "4g", 0.3787, 0.8787, 0]], "relaxed_in": "r²SCAN", "starting_structure": "a calculated one from the Materials Project", "slab": {"atoms": 80, "thickness_A": 13.3, "surface_cell": {"a": 5.99, "b": 13.29, "gamma": 90.0}}}, "ground_state": {"method": "r²SCAN", "program": "dft", "energy_above_hull_meV_per_atom": 0, "magnetic_order": "none"}, "notes_on_the_results": {"notes": ["Another cut of this face gives 3.19 J/m², as the mean of its two sides."]}, "run_times": {"this_property": ["The learned potential PET-OMat, first guess at the structure, which DFT may not use (20 atoms): 11 s on 4 vCPUs (Intel Xeon).", "The learned potential PET-OMat, screening and relaxations of candidate slabs, 3 runs (at most 112 atoms): from 34 s (1 face) to 2.7 min (9 faces) on 16 vCPUs (AMD EPYC), summing to 4.5 min.", "r²SCAN relaxation in a fixed cell, 2 runs (cell with vacuum): 7 s (40 atoms, 52 k-points, 6 steps) and 9 s (60 atoms, 26 k-points, 7 steps) on one H100 GPU.", "r²SCAN relaxation in a fixed cell, 3 runs (cell with vacuum): from 75 s (80 atoms, 21 k-points, 6 steps) to 4.9 min (60 atoms, 26 k-points, 6 steps) on 16 vCPUs, summing to 7.4 min.", "r²SCAN single point (40 atoms, 114 k-points, cell with vacuum): 4.5 min on 4 vCPUs (Intel Xeon 6975P-C).", "r²SCAN single point, 4 runs: from 24 s (20 atoms, 950 k-points) to 2.8 min (60 atoms, 57 k-points, cell with vacuum) on 16 vCPUs, summing to 6.8 min.", "r²SCAN single point (80 atoms, 50 k-points, cell with vacuum): 7 s on one H100 GPU.", "r²SCAN single point, 3 runs: from 1.7 min (20 atoms, 798 k-points) to 4.3 min (40 atoms, 500 k-points) on 4 vCPUs (Intel Xeon), summing to 8.3 min.", "Together these used 5.9 vCPU-hours and 22 s of an H100.", "These runs were for 5 cuts of its faces together."]}}